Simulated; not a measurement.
{"formula": "Mg2CdSe3", "space_group": "Cc", "property": "vacancy", "of": {"defect": "Cd vacancy", "charge": 0}, "method": {"name": "r²SCAN+rVV10 supercell, relaxed in a fixed cell", "program": "dft", "known_error": "In 25 pure metals the vacancy's energy was 0.3 eV from the measured one on average and up to 1.1 eV off, and five vacancies other than O's in compounds with a gap were 0.2 to 1.1 eV too low; no alloy or metallic compound was checked, and of magnetic compounds only two oxides, whose O vacancies were 0.3 and 0.9 eV too high."}, "notes": ["It is in a supercell of 60 atoms that repeats every 12.0 Å.", "In the compound the chemical potential of Cd is at most its element's, and wherever it is lower, the vacancy costs less by as much.", "Only the neutral defect was calculated, though in a crystal with a gap a charged one may cost less.", "The remaining notes are on the crystal's structure and ground state.", "The gap in r²SCAN+rVV10 is typically 20 to 30% too narrow, by our tests."], "caution": "Some of these results are doubtful; see the notes after them.", "structure": {"cell": {"a": 7.327, "b": 12.691, "c": 7.33, "beta": 109.48}, "sites": [["Mg", "4a", 0, 0.0828, 0], ["Mg", "4a", 0.0017, 0.2488, 0.5], ["Cd", "4a", 0.0019, 0.415, 0.001], ["Se", "4a", 0.3707, 0.0874, 0.1184], ["Se", "4a", 0.373, 0.2552, 0.6287], ["Se", "4a", 0.385, 0.4168, 0.129]], "relaxed_in": "r²SCAN+rVV10", "starting_structure": "a calculated one from the Alexandria database"}, "values": {"formation_energy_with_its_atom_put_in_its_element_eV": 4.35, "element_as": "hcp Cd (space group P6_3/mmc)", "change_of_net_moment_muB": 0.0}, "ground_state": {"method": "r²SCAN+rVV10", "program": "dft", "energy_above_hull_meV_per_atom": 17, "magnetic_order": "none"}, "notes_on_the_results": {"notes": ["With no atom moved, it would take 4.67 eV in a run without spin, and perhaps far less with spin.", "Relaxing moves the nearest atoms: 4 Se by 0.08 to 0.64 Å inwards. The only distance that shortens by 0.4 Å or more, to under 3.6 Å, is Se–Se, from 4.28 to 2.42 Å.", "The crystal's gap in r²SCAN+rVV10 is 2.45 eV, and the vacancy leaves 2.0 electrons in it, about 0.5 eV above the valence band, and 2.0 empty states in it, about 2.0 eV above the valence band. Further filled levels lie up to about 0.2 eV above the valence band.", "A learned potential (PET-OMat) gave DFT its first guess, and found no other low minimum by pushing the atoms around this vacancy. Four further starting structures for DFT had a new bond between two of the vacancy's anions. One of those gave the lowest form. Also relaxed: the same site from its first guess, 0.03 eV higher (its largest move is Se's 0.18 Å); the same site from a starting structure with bonded anions, 0.04 eV higher (its largest move is Se's 0.95 Å, its shortest new contact is Se–Se at 2.42 Å and its highest filled level lies about 0.5 eV above the valence band); the same site from a starting structure with bonded anions, 0.11 eV higher (its largest move is Se's 1.28 Å, its shortest new contact is Se–Se at 2.44 Å and its highest filled level lies about 0.5 eV above the valence band); the same site from a starting structure with bonded anions, 0.16 eV higher."]}, "run_times": {"this_property": ["The learned potential PET-OMat, relaxations of a supercell with a vacancy (59 atoms, 1 defect position): 29 s on 16 vCPUs (Intel Xeon).", "r²SCAN+rVV10 relaxation in a fixed cell, 4 runs (59 atoms, 6 k-points): from 57 s (5 steps) to 1.9 min (spin-polarised, 4 steps) on 16 vCPUs (Intel Xeon), summing to 5.0 min.", "r²SCAN+rVV10 relaxation in a fixed cell, 3 runs (6 k-points): from 5 s (60 atoms, 5 steps) to 7 s (59 atoms, 10 steps) on one H100 GPU, summing to 19 s.", "r²SCAN+rVV10 single point, 6 runs (59 atoms, spin-polarised): from 61 s to 1.9 min (both of those: 6 k-points) on 16 vCPUs (Intel Xeon), summing to 9.3 min.", "r²SCAN+rVV10 single point, 2 runs (59 atoms, 6 k-points, spin-polarised): 5 s each on one H100 GPU.", "r²SCAN+rVV10 single point, 10 runs (59 atoms): from 1.7 min (15 k-points) to 6.3 min (6 k-points, spin-polarised) on 4 vCPUs, summing to 44 min.", "r²SCAN+rVV10 single point, 2 runs (12 atoms): 13 s (30 k-points) and 41 s (75 k-points) on 4 vCPUs (Intel Xeon).", "Together these used 7.0 vCPU-hours and 28 s of an H100.", "Its runs, timed or not, include those on the perfect crystal, but not any shared ones behind its element's energy."]}}